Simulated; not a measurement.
{"formula": "Sr2NbN3", "space_group": "C2/c", "property": "spin–orbit splittings at the band edges", "method": {"name": "r²SCAN with spin–orbit coupling", "program": "dft", "known_error": "In our tests on 11 semiconductors with no atom heavier than tellurium, r²SCAN's split-off energies were typically 5% under the measured ones (in Carrier and Wei, arXiv:cond-mat/0403409), while its gaps are usually too narrow, and its spin splittings have had only one test against measurement (Sakano et al., arXiv:1205.3005)."}, "notes": ["The bands, and so the gap, were made self-consistent with spin–orbit coupling, with no atom moved.", "The crystal has an inversion, which with time reversal keeps every level twofold, so no band's spins are split.", "Coordinates of k are in the reciprocal axes of the conventional cell.", "The remaining notes are on the crystal's structure and ground state.", "The gap in r²SCAN is typically 20 to 30% too narrow, by our tests."], "caution": "The crystal's structure or ground state is in some doubt; see the notes after the results.", "values": {"r²SCAN_gap_without_the_coupling_eV": 2.7, "r²SCAN_gap_with_the_coupling_eV": 2.7, "valence_top_at": "zone-boundary point k = (0, 1, 0)", "conduction_bottom_at": "near k = (0.28, 1, 0.05)", "valence_spin_splitting_meV": 0, "valence_spin_splitting_coefficient_α_eV_Å": 0, "conduction_spin_splitting_meV": 0, "conduction_spin_splitting_coefficient_α_eV_Å": 0}, "structure": {"cell": {"a": 6.022, "b": 11.235, "c": 12.569, "beta": 92.55}, "sites": [["Sr", "8f", 0.23, 0.1157, 0.4227], ["Sr", "8f", 0.2413, 0.2017, 0.8578], ["Nb", "8f", 0.2333, 0.4986, 0.3368], ["N", "4e", 0, 0.5875, 0.25], ["N", "4e", 0, 0.9977, 0.25], ["N", "8f", 0.1666, 0.338, 0.375], ["N", "8f", 0.2096, 0.0929, 0.0407]], "relaxed_in": "r²SCAN", "starting_structure": "a calculated one from the Materials Project"}, "ground_state": {"method": "r²SCAN", "program": "dft", "energy_above_hull_meV_per_atom": 0, "magnetic_order": "none"}, "notes_on_the_results": {"notes": ["Without the coupling, neither edge is a threefold level that lies clear of the other bands, so no split-off energy is given.", "The remaining notes are on the crystal's structure and ground state.", "Learned potentials relaxed some other structures of this formula and put them higher, and DFT didn't calculate them, so one may still be lower."]}, "run_times": {"this_property": ["r²SCAN+SOC single point with band energies (24 atoms, 24 k-points, with a search for the band edges): 27 min on 16 vCPUs (Intel Xeon)."]}}